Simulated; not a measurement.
{"formula": "K2Ce2CrSe6", "space_group": "C2/m", "property": "relaxed structure and formation energy", "method": {"name": "r²SCAN+rVV10", "program": "dft", "known_error": "On compounds with a large volume per atom in our tests, it missed measured formation enthalpies by 0.06 eV per atom and volumes by 1.7% on average. Its competing phases and elements may have used any of our builds. Put on one zero, their energies agreed within 0.13 meV per atom in nine of ten, but about one magnetic run in fifty ended in another state."}, "notes": ["A learned potential took the relaxation's first steps, and DFT finished it. No distortion of lower symmetry was looked for, except any that an order of spins or orbitals brings, so the crystal may be unstable against one.", "The hull is built from a list of measured and predicted phases of these elements, in the same method. Most of those were relaxed by a learned potential and then loosely by DFT, which in a few left the potential's cell as it was.", "In our tests the cohesive energies of 22 transition metals missed by 0.4 eV per atom on average, and a compound carries its elements' errors in proportion.", "The states at the Fermi level are averaged over about 0.1 eV.", "A label such as Se1 counts that element's sites, in the structure's order.", "The formation energy is relative to bcc K, fcc Ce, antiferromagnetic bcc Cr and trigonal Se.", "Our list of phases has no other structure of this formula, so none was compared.", "r²SCAN leaves the 4f electron of trivalent Ce at the Fermi level, which can make an insulator a metal. A partly filled 4f shell has several states in r²SCAN, and a calculation can end in one that is up to 0.1 eV per atom above the lowest.", "Without a U, r²SCAN+rVV10 can turn an insulating sulfide or selenide with moments into a metal, as r²SCAN did GaV₄S₈ in our tests, though most such metals had no gap in HSE06 either.", "r²SCAN+rVV10 can give a metal moments that are too large, or that the real one lacks, and can choose the wrong order.", "The moment on Ce is the spin alone, without the orbital moment, which opposes the spin and is usually larger."], "caution": "Some of these results are doubtful; see the notes after them.", "structure": {"cell": {"a": 7.115, "b": 12.109, "c": 8.053, "beta": 107.8}, "sites": [["K", "4g", 0, 0.1738, 0], ["Ce", "4h", 0, 0.3331, 0.5], ["Cr", "2c", 0, 0, 0.5], ["Se", "4i", 0.2312, 0, 0.3032], ["Se", "8j", 0.2228, 0.1516, 0.6995]], "relaxed_in": "r²SCAN+rVV10", "before_relaxation": {"source": "a calculated one from the Alexandria database", "space_group": "C2/m", "cell": {"a": 7.164, "b": 12.186, "c": 8.205, "beta": 107.4}, "sites": [["K", "4g", 0, 0.1723, 0], ["Ce", "4h", 0, 0.3331, 0.5], ["Cr", "2c", 0, 0, 0.5], ["Se", "4i", 0.2318, 0, 0.307], ["Se", "8j", 0.2205, 0.1516, 0.6955]]}}, "values": {"formation_energy_eV_per_atom": -1.592, "energy_above_hull_meV_per_atom": 88, "cohesive_energy_eV_per_atom": 4.36, "band_gap_eV": 0.0, "states_at_fermi_level_per_eV_per_atom": 0.96, "unenhanced_sommerfeld_coefficient_mJ_per_K2_per_mol_of_atoms": 2.26, "density_g_per_cm3": 4.44, "volume_Å3_per_atom": 30.03, "magnetic_order": "ferromagnetic", "kind_of_order_is_decided_in_this_method": false, "net_moment_μB_per_formula_unit": 4.0, "dimensions_of_bonding": 3, "is_polar": false, "nearest_neighbours_Å": {"Cr–Se": 2.61, "Ce–Se": 2.89, "K–Se": 3.26}, "neighbours": {"K": "6 Se (2 at 3.26, 2 at 3.28 and 2 at 3.36 Å)", "Ce": "6 Se (2 at 2.89, 2 at 2.90 and 2 at 2.91 Å) [CeSe₆ octahedron, angles 79 to 96°]", "Cr": "6 Se (2 at 2.61 and 4 at 2.63 Å) [CrSe₆ octahedron]", "Se1": "1 Cr at 2.61 Å, 2 Ce at 2.90 Å and 2 K at 3.26 Å", "Se2": "1 Cr at 2.63 Å, 2 Ce at 2.89 and 2.91 Å and 2 K at 3.28 and 3.36 Å"}, "lowest_mixture_of_other_formulas": [{"formula": "KCeSe2", "space_group": "R-3m", "share_of_atoms": 0.582, "formation_energy_eV_per_atom": -2.028, "structure_is_by_analogy": true}, {"formula": "KCr5Se8", "space_group": "C2/m", "share_of_atoms": 0.255, "formation_energy_eV_per_atom": -0.95, "structure_is_from": "the Materials Project"}, {"formula": "KCe2Se6", "space_group": "Immm", "share_of_atoms": 0.164, "formation_energy_eV_per_atom": -1.58, "structure_is_by_analogy": true}], "energy_above_that_mixture_meV_per_atom": 88}, "notes_on_the_results": {"notes": ["Through its 6 Se, Ce shares edges with 3 Ce and 3 Cr. Through its 6 Se, Cr shares edges with 6 Ce. That count leaves out K.", "The magnetic order is undecided, since the lowest states are too close to rank with confidence.", "Any gap is under 0.05 eV. Its Fermi level lies less than 0.1 eV above a gap of about 0.8 eV, with 1 electron between them for every 11 atoms, and less than 0.1 eV below a gap of about 0.6 eV, with 1 hole between them for every 11 atoms."]}, "run_times": {"relaxation_and_ground_state": ["The learned potential PET-OMat, first guess at the structure, which DFT may not use (11 atoms): 9 s on 4 vCPUs (Intel Xeon).", "r²SCAN+rVV10 single point (11 atoms, 30 k-points, spin-polarised): 3.0 min on 4 vCPUs (Intel Xeon).", "r²SCAN+rVV10 single point, 13 runs (spin-polarised): from 23 s (11 atoms, 96 k-points, light settings) to 3.8 min (11 atoms, 294 k-points) on 16 vCPUs, summing to 20 min.", "r²SCAN+rVV10 relaxation (11 atoms, 108 k-points, spin-polarised, 6 steps): 5.7 min on 16 vCPUs (Intel Xeon).", "r²SCAN+rVV10 single point (11 atoms, 100 k-points, light settings): 29 s on 4 vCPUs (Intel Xeon).", "r²SCAN+rVV10 single point, 4 runs (spin-polarised, light settings): from 22 s (22 atoms, 60 k-points) to 41 s (44 atoms, 25 k-points) on 16 vCPUs (Intel Xeon), summing to 2.1 min.", "r²SCAN+rVV10 single point with band energies, 2 runs (11 atoms, 294 k-points, spin-polarised): 1.8 min (bands at 215 k-points) and 4.1 min (bands at 23 k-points) on 16 vCPUs.", "Together these used 9.3 vCPU-hours."]}}